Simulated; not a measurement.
{"formula": "C20H16Br2CuN8O8", "space_group": "P-1", "property": "relaxed structure and formation energy", "method": {"name": "r²SCAN+rVV10", "program": "dft", "known_error": "On molecular and organic crystals with hydrogen in our tests, none with a Hubbard U, it put 14 formation energies 0.1 eV per atom below their measured enthalpies, and made volumes 5% too small, on average. Its competing phases and elements may have used any of our builds. Put on one zero, their energies agreed within 0.13 meV per atom in nine of ten, but about one magnetic run in fifty ended in another state."}, "notes": ["The hull is built from a list of measured and predicted phases of these elements, in the same method. Most of those were relaxed by a learned potential and then loosely by DFT, which in a few left the potential's cell as it was.", "In our tests the cohesive energies of 22 transition metals missed by 0.4 eV per atom on average, and a compound carries its elements' errors in proportion.", "The formation energy leaves out zero-point energy, which matters with so much hydrogen, and in our tests those of compounds rich in N–H bonds lay 0.06 to 0.19 eV per atom below their measured enthalpies.", "The cohesive energy is relative to free atoms, and not to free molecules.", "An organic compound can lie far above the hull and still keep, since its bonds change only over high barriers.", "The groups are judged by their atoms' distances, and leave out bonds to metals.", "A label such as C1 counts that element's sites, in the structure's order.", "The formation energy is relative to fcc Cu, graphite, O₂ molecules, N₂ molecules, H₂ molecules and solid Br₂.", "Our list of phases has no other structure of this formula, so none was compared.", "Without a U, the gap in r²SCAN+rVV10 of a compound with moments on an open d shell can be several times too narrow.", "r²SCAN+rVV10 can choose the wrong magnetic order, or give one to a crystal that really has none."], "caution": "Some of these results are doubtful; see the notes after them.", "values": {"formation_energy_eV_per_atom": -0.302, "energy_above_hull_meV_per_atom": 239, "cohesive_energy_eV_per_atom": 5.03, "band_gap_eV": 1.6, "gap_is_direct": false, "least_direct_gap_eV": 1.61, "density_g_per_cm3": 2.12, "volume_Å3_per_atom": 10.24, "magnetic_order": "ferromagnetic", "kind_of_order_is_decided_in_this_method": false, "net_moment_μB_per_formula_unit": 1.0, "covalent_groups_of_non_metals_per_formula_unit": {"C4H2BrO4": 2, "C6H6N4": 2}, "dimensions_of_bonding": 0, "is_polar": false, "nearest_neighbours_Å": {"O–H": 1.01, "N–H": 1.04, "C–H": 1.07, "C–O": 1.23, "C–C": 1.34, "C–N": 1.34, "C–Br": 1.87, "Cu–N": 1.97}, "neighbours": {"Cu": "4 N (2 at 1.97 and 2 at 2.04 Å) and 2 O at 2.54 Å [CuN₄O₂ octahedron, uneven bonds, angles 82 to 98°]", "C1": "2 C at 1.34 and 1.52 Å (122° apart) and 1 Br at 1.87 Å", "C2": "1 H at 1.08 Å and 2 C at 1.34 and 1.47 Å (C–C–C 128°)", "C3, C6, C7 and C10": "1 H at 1.07 to 1.08 Å, 1 N at 1.36 to 1.37 Å and 1 C at 1.37 Å (N–C–C 106 to 109°)", "C4 and C5": "2 O at 1.23 to 1.32 Å (123 to 127° apart) and 1 C at 1.47 to 1.52 Å", "C8 and C9": "2 N at 1.34 Å and 1 C at 1.43 Å", "O1": "1 C at 1.26 Å and 1 Cu at 2.54 Å (C–O–Cu 113°)", "O2 and O4": "1 C at 1.23 to 1.25 Å", "O3": "1 H at 1.01 Å and 1 C at 1.32 Å", "N1 and N2": "2 C at 1.34 to 1.37 Å (106° apart) and 1 Cu at 1.97 to 2.04 Å", "N3 and N4": "1 H at 1.04 to 1.05 Å and 2 C at 1.34 to 1.37 Å (C–N–C 107°)", "H1, H2, H3, H4 and H7": "1 C at 1.07 to 1.08 Å", "H5": "1 O at 1.01 Å, facing 1 O at 1.60 Å (O–H···O 175°)", "H6 and H8": "1 N at 1.04 to 1.05 Å, facing 1 O at 1.64 to 1.70 Å (N–H···O 166 to 171°)", "Br": "1 C at 1.87 Å"}, "shortest_distances_of_other_pairs_Å": {"Cu–C": 2.78}, "lowest_mixture_of_other_formulas": [{"formula": "C3H3O3N3", "space_group": "C2/c", "share_of_atoms": 0.4, "formation_energy_eV_per_atom": -0.711, "structure_is_from": "the Materials Project"}, {"formula": "C", "share_of_atoms": 0.245}, {"formula": "NH4Br", "space_group": "P-43m", "share_of_atoms": 0.218, "formation_energy_eV_per_atom": -0.6, "structure_is_from": "the Materials Project"}, {"formula": "NH4HCO3", "space_group": "Pccn", "share_of_atoms": 0.091, "formation_energy_eV_per_atom": -0.965, "structure_is_from": "the Materials Project"}, {"formula": "CO2", "space_group": "Pa-3", "share_of_atoms": 0.027, "formation_energy_eV_per_atom": -1.384, "structure_is_from": "the Materials Project"}, {"formula": "Cu", "share_of_atoms": 0.018}], "energy_above_that_mixture_meV_per_atom": 239}, "structure": {"cell": {"a": 7.076, "b": 8.328, "c": 9.736, "alpha": 81.77, "beta": 82.57, "gamma": 88.56}, "sites": [["Cu", "1a", 0, 0, 0], ["C", "2i", 0.001, 0.3635, 0.708], ["C", "2i", 0.0833, 0.6542, 0.4044], ["C", "2i", 0.121, 0.0679, 0.2965], ["C", "2i", 0.178, 0.2661, 0.7429], ["C", "2i", 0.2661, 0.586, 0.4411], ["C", "2i", 0.2779, 0.0204, 0.3616], ["C", "2i", 0.291, 0.7724, 0.8463], ["C", "2i", 0.3013, 0.9273, 0.1613], ["C", "2i", 0.3462, 0.8477, 0.0404], ["C", "2i", 0.4609, 0.7034, 0.8778], ["O", "2i", 0.1987, 0.2382, 0.8705], ["O", "2i", 0.2838, 0.2185, 0.6434], ["O", "2i", 0.3071, 0.6272, 0.5599], ["O", "2i", 0.3735, 0.5031, 0.3695], ["N", "2i", 0.1367, 0.0098, 0.171], ["N", "2i", 0.2205, 0.8623, 0.9481], ["N", "2i", 0.3908, 0.9313, 0.2744], ["N", "2i", 0.4932, 0.7528, 0.0009], ["H", "2i", 0.0104, 0.7333, 0.4736], ["H", "2i", 0.0008, 0.139, 0.3329], ["H", "2i", 0.2191, 0.76, 0.7579], ["H", "2i", 0.3174, 0.0459, 0.4596], ["H", "2i", 0.4334, 0.5768, 0.5815], ["H", "2i", 0.3852, 0.2628, 0.9487], ["H", "2i", 0.4405, 0.3729, 0.1775], ["H", "2i", 0.5205, 0.8756, 0.2959], ["Br", "2i", 0.0877, 0.4989, 0.1608]], "relaxed_in": "r²SCAN+rVV10", "before_relaxation": {"source": "a measured one from the Crystallography Open Database", "space_group": "P-1", "cell": {"a": 7.165, "b": 8.646, "c": 9.841, "alpha": 83.13, "beta": 84.21, "gamma": 87.56}, "sites": [["Cu", "1a", 0, 0, 0], ["C", "2i", 0.0024, 0.352, 0.7107], ["C", "2i", 0.0839, 0.6616, 0.3975], ["C", "2i", 0.13, 0.0765, 0.2905], ["C", "2i", 0.1763, 0.2592, 0.7433], ["C", "2i", 0.2662, 0.5896, 0.4378], ["C", "2i", 0.2838, 0.0336, 0.3537], ["C", "2i", 0.2919, 0.7688, 0.8536], ["C", "2i", 0.3013, 0.9343, 0.1606], ["C", "2i", 0.3456, 0.8505, 0.0427], ["C", "2i", 0.4601, 0.7065, 0.8885], ["O", "2i", 0.194, 0.2317, 0.867], ["O", "2i", 0.2811, 0.2094, 0.6488], ["O", "2i", 0.3039, 0.6348, 0.5494], ["O", "2i", 0.3636, 0.5011, 0.3746], ["N", "2i", 0.1405, 0.0166, 0.1664], ["N", "2i", 0.2205, 0.86, 0.9522], ["N", "2i", 0.3926, 0.9407, 0.2738], ["N", "2i", 0.4932, 0.7586, 0.008], ["H", "2i", 0.023, 0.7259, 0.4584], ["H", "2i", 0.0302, 0.1382, 0.3246], ["H", "2i", 0.2352, 0.7533, 0.7755], ["H", "2i", 0.3108, 0.0628, 0.4369], ["H", "2i", 0.4087, 0.5898, 0.5657], ["H", "2i", 0.41, 0.2626, 0.9478], ["H", "2i", 0.4627, 0.361, 0.1601], ["H", "2i", 0.4976, 0.8951, 0.2915], ["Br", "2i", 0.0855, 0.5076, 0.1633]]}}, "measured": ["Measured at 295 K: a = 7.165 Å, b = 8.646 Å, c = 9.841 Å, α = 83.13°, β = 84.21° and γ = 87.56° (Acta Crystallographica E, 2008; COD 2217131). The relaxed volume is 6.5% smaller. In the measured cell, the relaxed fractional coordinates put every atom but H within 0.14 Å of its measured place, and every H within 0.26 Å. A measured place of H is often rough, above all where it was found with X-rays, which hardly see H and put it too near the atom that it is bonded to. One C atom's 2 nearest O in the measured crystal lie at a mean of 1.23 Å, and in the relaxed one the same atoms lie at a mean of 1.28 Å. One C atom's 2 nearest C in the measured crystal lie at a mean of 1.40 Å, and in the relaxed one the same atoms lie at a mean of 1.43 Å. Either the calculation or the measurement may be at fault, since published coordinates are often much less sure than the cell."], "notes_on_the_results": {"notes": ["DFT reaches this structure both by itself and after a learned potential has taken the relaxation's first steps. No distortion of lower symmetry was looked for, except any that an order of spins or orbitals brings, so the crystal may be unstable against one.", "Its volume ends 6% smaller than in the measured structure from which it began. The calculation leaves out thermal and zero-point expansion.", "The strongest bonds, judged by their lengths, form separate CuC₁₂N₈H₁₂ and C₄H₂O₄Br groups, and the shortest contact between those is O–H at 1.60 Å. That joins two of one kind of part, and not parts of different kinds. Between atoms other than H it is Cu–O at 2.54 Å.", "The magnetic order is undecided, since the lowest states are too close to rank with confidence. The spins lie 7.1 Å or more apart and hardly couple, so they would be paramagnetic at all but the lowest temperatures.", "The band gap is indirect, from the zone-boundary point k = (0, 0, 0.5) to Γ. Both edges of the gap belong to the minority spin. The least direct gap within one spin lies at the zone-boundary point k = (0, 0, 0.5). Here k is in the reciprocal axes of the conventional cell."]}, "run_times": {"relaxation_and_ground_state": ["The learned potential PET-MAD, first guess at the structure, which DFT may not use (55 atoms): 34 s on 4 vCPUs (AMD EPYC).", "r²SCAN+rVV10 single point, 17 runs: from 8 s (55 atoms, 12 k-points, light settings) to 21 s (110 atoms, 9 k-points, spin-polarised, light settings) on 16 vCPUs (AMD EPYC), summing to 4.1 min.", "r²SCAN+rVV10 relaxation, 6 runs (spin-polarised): from 15 s (55 atoms, 18 k-points, 2 steps) to 98 s (110 atoms, 48 k-points, 2 steps) on 16 vCPUs (AMD EPYC), summing to 5.6 min.", "r²SCAN+rVV10 single point with band energies, 2 runs (55 atoms, 96 k-points, spin-polarised): 76 s (bands at 45 k-points) and 82 s (bands at 95 k-points) on 16 vCPUs (AMD EPYC).", "Together these used 3.3 vCPU-hours."]}}